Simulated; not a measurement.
{"subject": "A step of wet etching: the Si–O bond of Si(CH₂OH)(OH)₂–OSiH₃, attacked in water by H₃O⁺ (hydrolysis), with 3 further water molecules", "context": "The cluster is a free molecule that stands for one site of a low-k film or a silane's monolayer, with no lattice to hold it. The etchant is met in acid baths. Clusters and etchants are crossed systematically, so this needn't be a workable etch, and one step's rate isn't a film's etch rate.", "cluster_smiles": "OC[Si:1](O)(O)[O:2][SiH3]", "etchant_smiles": "[OH3+:3]", "numbered_atoms": "1 is the centre, 2 leaves it, and 3 or an atom like it attacks. Protons on N, O, S and halogens are free to move, so the names are of the starting forms.", "total_charge": 1, "method": {"search": "A learned potential (OrbMol-v2), with a correction for the solvent that we fitted to DFT, searched at random for the complexes, intermediates and saddles, with protons passing directly or by way of the other molecules. It kept only paths on which the named etchant breaks the named bond, though a water may bind the centre too, and which leave the cluster's other bonds whole. So an attack by another of the molecules, on another bond or on a capping group may be faster. Most of that search ran on a quicker network that we taught to copy the potential, which then refined the lowest. All structures are closed shells, so no path by way of radicals, or of the solid's own electrons and holes, was searched.", "structures_and_vibrations": "B3LYP-D4 in PySCF, in a C-PCM continuum of water with SMD's radii (but at least 2 Å for metals), then converged the lowest candidates, followed each saddle downhill to both its ends by relaxations in short steps, and gave the vibrations, by differences of its forces. Its basis is def2-SVP on H to F, and def2-TZVP on heavier atoms without the main groups' f functions, with diffuse functions on N, chalcogens and halogens. Every structure, vibration and energy here is from DFT or beyond. ", "energies": "Final energies are single points by PySCF, in the def2-TZVPD basis with density fitting, in SMD's continuum of water at 25 °C, with SMD18's radii for Br and I and at least 2 Å for each metal. Elements past Kr have def2's scalar-relativistic core potentials, and there is no other relativity, no spin–orbit coupling and no counterpoise correction. The second continuum is C-PCM, with 1.2 times the van der Waals radii (1.32 Å for H, and at least 2.4 Å for metals) and no surface tensions. The values in a vacuum are on the same structures. There most ions with two or more negative charges don't bind their last electrons, which only the basis holds in. CCSD(T) is a composite estimate of its basis limit in a vacuum, with ωB97M-V's solvation energy added: Hartree–Fock in quadruple zeta, MP2's correlation extrapolated from triple and quadruple zeta (both by PySCF), and Psi4's DLPNO-CCSD(T) less its local MP2 in triple zeta, with its normal cut-offs, but for a tight one on pairs and looser ones on triples. The bases are jun-cc-pV(n+d)Z for H, B to F and Al to Cl, cc-pwCVnZ for the d block, and aug-cc-pwCVnZ less its highest diffuse shell for the heavier p block, with core potentials from Cu on. The d block's outer cores and the heavier p block's d shells are correlated, and other cores are frozen. On 14 small reactions of ours, the local approximation was 0.014 eV (0.6% of their mean size) from canonical CCSD(T) on average, and at most 0.04 eV (3%), and bound every complex a little too weakly.", "charges_and_bond_orders": "Charges, Wiberg's bond orders (both in intrinsic atomic orbitals) and frontier levels are ωB97M-V's in SMD. Atoms are numbered by their lines in that point's own structure, and angles are in degrees.", "free_energies": "A free energy adds to each method's energy the zero-point and thermal terms of a rigid rotor and harmonic oscillator, with Grimme's free-rotor entropy for soft modes, at 1 mol/L. Each state is the lowest arrangement that was found for it, with no symmetry number or entropy of conformers, so values are for one bond. Changes of conformer and of hydrogen bonds, the moves of protons away from an intermediate's centre or within the reactants' and products' complexes, and a metal's uptake of water are all taken to be fast.", "barriers_and_rates": "The barrier is the largest rise in free energy along the path, from the separate reactants, their complex, or any intermediate that is reached before that rise's top. B3LYP-D4, with estimated thermal terms, judges which minima off the path are so reached. But where such a minimum seemed deep enough to raise the barrier, and its way in lay within about 30 kJ/mol of that top, ωB97M-V at 25 °C settles it for all methods. Every method's barrier is along the path that is lowest by ωB97M-V, which needn't be its own lowest. Rates are Eyring's, with no tunnelling or recrossing. The continuum is that of pure water at 25 °C at every temperature, which is a rough stand-in for a hot or concentrated bath, and its own entropy is counted in the energy. Bringing molecules together costs a gas's entropy here, so a barrier from the separate reactants probably grows too fast with temperature, by roughly 15 kJ/mol in 100 K, and these rates give no reliable activation energy."}, "known_errors": "These calculations missed their check against measurements, in every method. On 31 measured rates of molecules in water, ωB97M-V's barriers are 13 kJ/mol (17%) off on average, which is over a hundredfold in rate. It orders 49 of 53 clearly different pairs of molecules' rates rightly, but its differences are about as far off as the measured ones are large. Against 19 etch rates of Si, Ge and their compounds, each taken as one site's barrier, it's 27 kJ/mol (30%) off, and orders only 16 of 21 clear pairs rightly, so it doesn't predict selectivities. Its 22 activation energies are 30 kJ/mol (51%) too low on average. No molecule tested an oxidation, fluoride's attack on Si, or any bond of Si or Ge but Si–O, and nothing tested HfO₂, ZrO₂, a low-k film or any III–V compound but AlN. For Si–O bonds, ωB97M-V's barriers are 13 kJ/mol (19%) too high on average for four methylsiloxanes with H₃O⁺ and OH⁻, but 30 (30%) too low against six etch rates of silica. H₃O⁺ has to stay beside the bond, and one of its own few waters attacks, so its barrier is probably higher than in a bath. Water's own path also runs in such a bath, so a barrier above water's doesn't mean that this etchant slows the step. In our own tests, three new searches in place of the one, with an earlier and less thorough way of following them up, moved 102 barriers by 4 kJ/mol (6%) on average, 13 of them by over 10, and by at most 26. Converging and vibrating the structures again in a triple-zeta basis on every atom moved 21 smaller cases' barriers by 1.2 kJ/mol (1.4%) on average, and by at most 4. The forces leave out the grid's response. Adding it, on a finer grid, moved 34 structures' free energies by 0.3 kJ/mol on average (0.4% of a typical barrier), and by at most 3.", "separate_reactants": {"about": "The zero of every level is the cluster alone at 1 mol/L, and the etchant together with its waters at 1 mol/L, each in the continuum.", "cluster": {"centre": "Si3", "centre's_charge": 1.86, "centre's_neighbours": [{"atoms": "Si3–O6", "group": "O(Si), which leaves", "length_ang": 1.628, "bond_order": 0.73, "charge": -1.02, "hydrogen_bonds_accepted": 0}, {"atoms": "Si3–C2", "group": "CH₂(O)", "length_ang": 1.866, "bond_order": 0.75, "charge": -0.48, "angle_from_the_leaving_atom": 111}, {"atoms": "Si3–O4", "group": "OH", "length_ang": 1.646, "bond_order": 0.75, "charge": -0.91, "hydrogen_bonds_accepted": 0, "angle_from_the_leaving_atom": 104}, {"atoms": "Si3–O5", "group": "OH", "length_ang": 1.64, "bond_order": 0.77, "charge": -0.91, "hydrogen_bonds_accepted": 0, "angle_from_the_leaving_atom": 111}], "highest_filled_eV": -10.591, "lowest_empty_eV": 0.742}, "etchant_with_its_waters": {"molecules": "H₃O⁺ + 3 H₂O", "highest_filled_eV": -12.24, "imaginary_modes_counted_as_real_per_cm": ["30i"]}}, "mechanism": "associative: the centre takes a new group, and the bond breaks afterwards", "lowest_path_found": [{"point": "the reactants' complex", "molecules": "Si₂CH₈O₄ + H₃O⁺ + 3 H₂O", "energy_without_thermal_terms_by_ωB97M-V_kJ_per_mol": -49.9, "centre": "Si3", "centre's_charge": 1.85, "centre's_neighbours": [{"atoms": "Si3–O6", "group": "O(Si), which leaves", "length_ang": 1.626, "bond_order": 0.74, "charge": -1.01, "hydrogen_bonds_accepted": 0}, {"atoms": "Si3–C2", "group": "CH₂(O)", "length_ang": 1.872, "bond_order": 0.75, "charge": -0.49, "angle_from_the_leaving_atom": 110}, {"atoms": "Si3–O4", "group": "OH", "length_ang": 1.643, "bond_order": 0.74, "charge": -0.9, "hydrogen_bonds_accepted": 1, "angle_from_the_leaving_atom": 105}, {"atoms": "Si3–O5", "group": "OH", "length_ang": 1.638, "bond_order": 0.78, "charge": -0.9, "hydrogen_bonds_accepted": 0, "angle_from_the_leaving_atom": 112}]}, {"point": "saddle 1", "what": "Between the two ends of its descents, Si3–O11 forms, H20 moves from O9 to O8 and H21 moves from O8 to O6.", "unstable_mode_per_cm": "374i", "that_mode_mostly_changes": ["O8–H21", "O6–H21"], "free_energy_at_25_C_kJ_per_mol": {"ωB97M-V": 77.3, "PBE0-D3(BJ)": 77.0, "r²SCAN-D4": 71.2, "LC-ωPBE-D3(BJ)": 78.0, "ωB97M-V in C-PCM": 74.0}, "energy_without_thermal_terms_by_ωB97M-V_kJ_per_mol": 7.9, "note": "By ωB97M-V, with the thermal terms, it lies under a neighbouring minimum, and so is no barrier from that side.", "centre": "Si3", "centre's_charge": 1.78, "centre's_neighbours": [{"atoms": "Si3–O6", "group": "OH(Si), which leaves", "length_ang": 1.837, "bond_order": 0.45, "charge": -0.89, "hydrogen_bonds_accepted": 0}, {"atoms": "Si3–C2", "group": "CH₂(O)", "length_ang": 1.891, "bond_order": 0.75, "charge": -0.47, "angle_from_the_leaving_atom": 94}, {"atoms": "Si3–O4", "group": "OH", "length_ang": 1.653, "bond_order": 0.74, "charge": -0.89, "hydrogen_bonds_accepted": 0, "angle_from_the_leaving_atom": 89}, {"atoms": "Si3–O5", "group": "OH", "length_ang": 1.658, "bond_order": 0.74, "charge": -0.9, "hydrogen_bonds_accepted": 0, "angle_from_the_leaving_atom": 93}, {"atoms": "Si3–O11", "group": "OH₂", "length_ang": 1.933, "bond_order": 0.39, "charge": -0.7, "hydrogen_bonds_accepted": 0, "angle_from_the_leaving_atom": 178}], "other_changing_bonds": [{"atoms": "O6–H21", "length_ang": 1.152, "bond_order": 0.47}, {"atoms": "O8–H21", "length_ang": 1.277, "bond_order": 0.36}, {"atoms": "O9–H20", "length_ang": 1.637, "bond_order": 0.14}], "other_imaginary_modes_counted_as_real_per_cm": ["32i"]}, {"point": "intermediate 1", "what": "an adduct", "molecules": "Si₂CH₁₁O₅⁺ + 3 H₂O", "free_energy_at_25_C_kJ_per_mol": {"ωB97M-V": 79.9, "PBE0-D3(BJ)": 81.2, "r²SCAN-D4": 76.6, "LC-ωPBE-D3(BJ)": 81.5, "ωB97M-V in C-PCM": 75.3}, "energy_without_thermal_terms_by_ωB97M-V_kJ_per_mol": 6.3, "centre": "Si3", "centre's_charge": 1.78, "centre's_neighbours": [{"atoms": "Si3–O6", "group": "OH(Si), which leaves", "length_ang": 1.869, "bond_order": 0.42, "charge": -0.86, "hydrogen_bonds_accepted": 0}, {"atoms": "Si3–C2", "group": "CH₂(O)", "length_ang": 1.89, "bond_order": 0.75, "charge": -0.47, "angle_from_the_leaving_atom": 93}, {"atoms": "Si3–O4", "group": "OH", "length_ang": 1.651, "bond_order": 0.74, "charge": -0.89, "hydrogen_bonds_accepted": 0, "angle_from_the_leaving_atom": 87}, {"atoms": "Si3–O5", "group": "OH", "length_ang": 1.655, "bond_order": 0.75, "charge": -0.9, "hydrogen_bonds_accepted": 0, "angle_from_the_leaving_atom": 93}, {"atoms": "Si3–O11", "group": "OH₂", "length_ang": 1.904, "bond_order": 0.41, "charge": -0.7, "hydrogen_bonds_accepted": 0, "angle_from_the_leaving_atom": 178}]}, {"point": "saddle 2", "what": "Between the two ends of its descents, Si3–O6 breaks and H25 moves from O10 to O9.", "unstable_mode_per_cm": "336i", "that_mode_mostly_changes": ["O10–H25", "O9–H25"], "free_energy_at_25_C_kJ_per_mol": {"ωB97M-V": 76.7, "PBE0-D3(BJ)": 73.8, "r²SCAN-D4": 69.7, "LC-ωPBE-D3(BJ)": 76.5, "ωB97M-V in C-PCM": 73.8}, "energy_without_thermal_terms_by_ωB97M-V_kJ_per_mol": 14.9, "note": "By ωB97M-V, with the thermal terms, it lies under a neighbouring minimum, and so is no barrier from that side.", "centre": "Si3", "centre's_charge": 1.79, "centre's_neighbours": [{"atoms": "Si3–O6", "group": "OH(Si), which leaves", "length_ang": 2.028, "bond_order": 0.31, "charge": -0.84, "hydrogen_bonds_accepted": 0}, {"atoms": "Si3–C2", "group": "CH₂(O)", "length_ang": 1.888, "bond_order": 0.76, "charge": -0.46, "angle_from_the_leaving_atom": 85}, {"atoms": "Si3–O4", "group": "OH", "length_ang": 1.66, "bond_order": 0.72, "charge": -0.89, "hydrogen_bonds_accepted": 0, "angle_from_the_leaving_atom": 82}, {"atoms": "Si3–O5", "group": "OH", "length_ang": 1.668, "bond_order": 0.71, "charge": -0.87, "hydrogen_bonds_accepted": 1, "angle_from_the_leaving_atom": 87}, {"atoms": "Si3–O10", "group": "OH", "length_ang": 1.76, "bond_order": 0.56, "charge": -0.79, "hydrogen_bonds_accepted": 1, "angle_from_the_leaving_atom": 178}], "other_changing_bonds": [{"atoms": "O9–H25", "length_ang": 1.163, "bond_order": 0.46}, {"atoms": "O10–H25", "length_ang": 1.251, "bond_order": 0.37}]}, {"point": "the products' complex", "molecules": "SiCH₆O₄ + SiH₄O + H₃O⁺ + 2 H₂O", "energy_without_thermal_terms_by_ωB97M-V_kJ_per_mol": -28.2, "centre": "Si3", "centre's_charge": 1.86, "centre's_neighbours": [{"atoms": "Si3–O6", "group": "OH(Si), which leaves", "length_ang": 3.808, "bond_order": 0, "charge": -0.86, "hydrogen_bonds_accepted": 2}, {"atoms": "Si3–C2", "group": "CH₂(O)", "length_ang": 1.876, "bond_order": 0.73, "charge": -0.49}, {"atoms": "Si3–O4", "group": "OH", "length_ang": 1.634, "bond_order": 0.78, "charge": -0.93, "hydrogen_bonds_accepted": 0}, {"atoms": "Si3–O5", "group": "OH", "length_ang": 1.652, "bond_order": 0.72, "charge": -0.9, "hydrogen_bonds_accepted": 1}, {"atoms": "Si3–O11", "group": "OH", "length_ang": 1.635, "bond_order": 0.78, "charge": -0.91, "hydrogen_bonds_accepted": 0}]}], "barrier": {"range_over_the_methods_kJ_per_mol": 6.2, "that_range_as_percent_of_ωB97M-V's_barrier": 8, "by_ωB97M-V_it_runs": "from the separate reactants to intermediate 1", "its_parts_by_ωB97M-V_kJ_per_mol": {"energy_in_a_vacuum": -63.7, "the_continuum": 70.0, "zero_point_energy": 13.8, "thermal_enthalpy": -4.6, "minus_T_times_entropy": 64.3}, "the_same_rise_by_the_structures'_B3LYP-D4_kJ_per_mol": 91.9}, "rates": [{"celsius": 25, "barrier_by_ωB97M-V_kJ_per_mol": 79.9, "log10_of_the_rate_per_second_with_1_mol_per_L_of_etchant": {"ωB97M-V": -1.2, "PBE0-D3(BJ)": -1.4, "r²SCAN-D4": -0.6, "LC-ωPBE-D3(BJ)": -1.5, "ωB97M-V in C-PCM": -0.4}, "log10_of_the_dilute_rate_constant_from_the_separate_reactants_by_ωB97M-V_L_per_mol_s": -1.2}, {"celsius": 80, "barrier_by_ωB97M-V_kJ_per_mol": 91.2, "log10_of_the_rate_per_second_with_1_mol_per_L_of_etchant": {"ωB97M-V": -0.6, "PBE0-D3(BJ)": -0.8, "r²SCAN-D4": -0.1, "LC-ωPBE-D3(BJ)": -0.9, "ωB97M-V in C-PCM": 0.1}}, {"celsius": 160, "barrier_by_ωB97M-V_kJ_per_mol": 107.5, "log10_of_the_rate_per_second_with_1_mol_per_L_of_etchant": {"ωB97M-V": 0.0, "PBE0-D3(BJ)": -0.2, "r²SCAN-D4": 0.4, "LC-ωPBE-D3(BJ)": -0.2, "ωB97M-V in C-PCM": 0.5}}], "net_reaction": {"about": "That bond's reaction with the neutral reagent, between separate molecules in the continuum with no explicit water, each at 1 mol/L but for water, which is pure. Against eight measured equilibria, ωB97M-V's net reactions are 28 kJ/mol (109%) too favourable for the four in which HF replaces a borate's OH, and 6 (47%) off on average for the rest.", "smiles": "O + OC[Si](O)(O)O[SiH3] >> OC[Si](O)(O)O + O[SiH3]", "free_energy_at_25_C_kJ_per_mol": {"ωB97M-V": 6.1, "PBE0-D3(BJ)": 6.2, "r²SCAN-D4": 5.3, "LC-ωPBE-D3(BJ)": 8.1, "CCSD(T)": 8.3, "ωB97M-V in C-PCM": 6.9}, "energy_without_thermal_terms_by_ωB97M-V_kJ_per_mol": 20.7}, "other_saddles_or_held_points": {"about": "These are the structures' own B3LYP-D4 energies, with no thermal terms, above the reactants' complex. None is on the paths above.", "list": [{"between": ["the reactants' complex", "an adduct"], "is_a_saddle": true, "energy_kJ_per_mol": 57.9, "changing_bonds_ang": ["Si–O 2.28"]}, {"between": ["intermediate 1", "an adduct"], "is_a_saddle": true, "energy_kJ_per_mol": 84.1, "changing_bonds_ang": ["O–H 1.30", "O–H 1.13"]}, {"between": ["the products' complex", "an adduct"], "is_a_saddle": true, "energy_kJ_per_mol": 87.8, "changing_bonds_ang": ["O–H 1.15", "Si–O 1.92", "O–H 1.27"]}, {"between": ["an adduct", "an adduct"], "is_a_saddle": true, "energy_kJ_per_mol": 88.9, "changing_bonds_ang": ["O–H 1.21", "O–H 1.03", "O–H 1.22", "O–H 1.54"]}, {"between": ["the products' complex", "an adduct"], "is_a_saddle": true, "energy_kJ_per_mol": 90.1, "changing_bonds_ang": ["O–H 1.20", "Si–O 1.90", "O–H 1.33", "O–H 1.21", "O–H 1.11", "O–H 1.04", "O–H 1.53"]}]}, "starts_in_the_search": 9110, "series": ["Si(OH)₂R–OSiH₃, in which what changes is the group R on the centre", "Si(CH₂OH)(OH)₂–OSiH₃ with each etchant"], "structures_ang": {"the separate cluster": ["O 1.748 0.799 -0.724", "C 0.901 -0.192 -1.325", "Si -0.795 -0.080 -0.555", "O -1.547 1.357 -0.837", "O -1.642 -1.340 -1.175", "O -0.704 -0.168 1.068", "Si 0.204 -0.033 2.435", "H 2.637 0.722 -1.101", "H 0.828 -0.044 -2.419", "H 1.306 -1.209 -1.166", "H -1.741 1.604 -1.755", "H -2.590 -1.424 -0.987", "H -0.616 -0.513 3.571", "H 1.427 -0.863 2.316", "H 0.584 1.383 2.655"], "the reactants' complex": ["O 0.479 0.811 -1.836", "C -0.931 0.570 -1.632", "Si -1.398 0.949 0.141", "O -0.822 -0.145 1.222", "O -3.036 0.991 0.141", "O -0.765 2.375 0.602", "Si 0.465 3.469 0.532", "O 2.116 -0.825 -0.686", "O 0.950 -3.089 -0.828", "O -1.290 -2.764 0.746", "O 1.855 -0.189 1.779", "H 0.667 0.832 -2.788", "H -1.185 -0.474 -1.890", "H -1.515 1.225 -2.299", "H -1.034 -1.105 1.083", "H -3.521 0.983 0.980", "H 0.525 4.078 -0.817", "H 1.754 2.803 0.836", "H 0.193 4.517 1.542", "H 1.491 -0.180 -1.169", "H 2.098 -0.550 0.306", "H 1.675 -1.758 -0.740", "H 0.150 -3.051 -0.249", "H 1.487 -3.821 -0.487", "H -2.116 -2.925 0.259", "H -1.349 -3.326 1.536", "H 2.186 0.700 1.982", "H 0.871 -0.101 1.734"], "saddle 1": ["O -0.031 0.690 -2.358", "C 0.737 -0.219 -1.536", "Si -0.253 -0.645 0.019", "O -0.357 -2.200 0.570", "O -1.148 0.551 0.738", "O 1.182 -0.395 1.138", "Si 1.913 -1.492 2.189", "O 2.042 1.869 0.965", "O 0.670 3.013 -0.985", "O -4.155 -0.852 -0.151", "O -1.758 -0.961 -1.151", "H 0.335 0.698 -3.256", "H 1.710 0.232 -1.289", "H 0.937 -1.152 -2.090", "H -0.996 -2.791 0.147", "H -0.750 0.972 1.514", "H 0.951 -1.933 3.220", "H 3.017 -0.728 2.814", "H 2.452 -2.641 1.433", "H 1.547 2.344 0.224", "H 1.609 0.673 1.079", "H 1.192 3.612 -1.541", "H 0.365 2.295 -1.588", "H 1.850 2.360 1.781", "H -4.480 -1.725 0.122", "H -4.173 -0.315 0.658", "H -1.717 -0.345 -1.910", "H -2.691 -0.915 -0.756"], "intermediate 1": ["O -0.028 0.668 -2.369", "C 0.744 -0.215 -1.523", "Si -0.271 -0.645 0.012", "O -0.356 -2.193 0.581", "O -1.140 0.553 0.751", "O 1.193 -0.409 1.150", "Si 1.926 -1.527 2.192", "O 2.056 1.906 0.968", "O 0.617 3.028 -1.009", "O -4.151 -0.845 -0.178", "O -1.755 -0.953 -1.141", "H 0.350 0.669 -3.262", "H 1.702 0.258 -1.263", "H 0.974 -1.151 -2.062", "H -0.987 -2.799 0.168", "H -0.734 0.973 1.523", "H 0.960 -1.963 3.218", "H 3.036 -0.770 2.812", "H 2.446 -2.666 1.412", "H 1.548 2.368 0.240", "H 1.596 0.588 1.103", "H 1.114 3.642 -1.570", "H 0.334 2.298 -1.607", "H 1.873 2.408 1.779", "H -4.454 -1.707 0.152", "H -4.194 -0.254 0.591", "H -1.706 -0.353 -1.914", "H -2.696 -0.906 -0.755"], "saddle 2": ["O -0.049 -2.796 1.125", "C 0.256 -1.440 1.488", "Si -0.390 -0.228 0.192", "O -1.697 0.751 0.487", "O 0.596 0.216 -1.078", "O 0.555 1.182 1.302", "Si -0.176 2.423 2.183", "O 0.084 0.036 -3.768", "O -1.931 -1.392 -3.056", "O -1.272 -1.437 -0.735", "O 3.109 0.916 1.539", "H 0.201 -3.392 1.846", "H 1.345 -1.307 1.601", "H -0.202 -1.185 2.461", "H -2.557 0.408 0.205", "H 1.181 0.972 -0.918", "H -1.159 1.859 3.130", "H -0.800 3.403 1.274", "H 0.934 3.062 2.927", "H 1.564 1.075 1.396", "H 0.338 0.180 -2.823", "H -0.115 0.918 -4.121", "H -2.781 -0.930 -3.158", "H -1.210 -0.805 -3.478", "H -1.644 -1.417 -1.929", "H -1.108 -2.343 -0.409", "H 3.582 1.295 0.780", "H 3.347 -0.026 1.537"], "the products' complex": ["O -2.242 0.459 -0.798", "C -2.395 -0.976 -0.669", "Si -0.723 -1.821 -0.770", "O 0.046 -1.485 -2.173", "O 0.226 -1.423 0.521", "O 1.494 1.089 0.288", "Si 2.914 1.481 1.082", "O -1.046 -0.357 2.765", "O -0.961 1.584 1.114", "O 1.272 0.968 -2.360", "O -1.073 -3.416 -0.692", "H -3.115 0.866 -0.921", "H -3.034 -1.348 -1.487", "H -2.897 -1.220 0.283", "H 0.486 -0.609 -2.295", "H 0.778 -0.611 0.456", "H 3.311 2.874 0.764", "H 2.613 1.340 2.522", "H 3.992 0.549 0.676", "H -0.574 -0.952 2.139", "H -1.518 1.186 0.345", "H -0.468 -0.280 3.541", "H -0.005 1.522 0.801", "H -1.027 0.888 1.875", "H 2.102 0.972 -2.865", "H 0.729 1.671 -2.754", "H -0.358 -4.070 -0.677", "H 1.472 1.117 -0.712"]}, "run_times": ["search by a learned potential (OrbMol-v2) plus a model of solvation (28 atoms): 845 s on 32 vCPUs (AMD EPYC).", "convergence of saddles, with the descents to their ends, by B3LYP-D4 in C-PCM water, in PySCF, 9 runs (28 atoms): 246 to 807 s each on 8 vCPUs (AMD EPYC).", "relaxation of the lowest candidates by B3LYP-D4 in C-PCM water, in PySCF, 3 runs (28 atoms): 473 to 536 s each on 8 vCPUs (AMD EPYC).", "vibrations by B3LYP-D4 in C-PCM water, in PySCF, 6 runs (15 to 28 atoms): 255 to 980 s each on 16 vCPUs (AMD EPYC, Intel Xeon).", "def2-TZVPD single points in PySCF, in four functionals in SMD water, and in ωB97M-V also in C-PCM and a vacuum, 17 runs (3 to 28 atoms): 18 to 1,494 s each on 4 vCPUs (AMD EPYC, Intel Xeon).", "search by a learned potential (OrbMol-v2) plus a model of solvation, 3 runs (12 to 15 atoms): 67 to 310 s each on 16 vCPUs (AMD EPYC, Intel Xeon).", "relaxation of the lowest candidates by B3LYP-D4 in C-PCM water, in PySCF, 5 runs (3 to 15 atoms): 17 to 210 s each on 4 vCPUs (AMD EPYC, Intel Xeon).", "vibrations by B3LYP-D4 in C-PCM water, in PySCF, 4 runs (3 to 13 atoms): 7 to 205 s each on 4 vCPUs (AMD EPYC, Intel Xeon).", "search by a learned potential (OrbMol-v2) plus a model of solvation, 2 runs (3 to 6 atoms): 10 to 18 s each on 4 vCPUs (AMD EPYC)."]}